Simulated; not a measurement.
{"material": "amorphous SiO₂/largely crystalline HfO₂ with an oxide layer of 75% B and 25% Ga", "family": "dipole layers between amorphous silica and largely crystalline hafnia", "design": {"dopant": "B", "codopant": "Ga", "share": 25}, "added_cations_1e14_per_cm2": {"B": 5.44, "Ga": 1.81}, "method": "Learned potentials made this structure. NEP89 quenched the two films, and PET-MAD relaxed them, and then, with every mass set to 25 u, melted the middle of the stack at 5000 K, held it at 3200 K for 4.5 ps, cooled it to 1400 K in 9 ps and then to 100 K, and relaxed it. r²SCAN at 500 eV (PAW, Γ point, dipole correction) then relaxed it for up to 12 steps, towards 0.12 eV/Å. Atoms tagged 0 stayed where the potentials put them, and those tagged 2 moved as one body. The undoped stacks' and crystalline oxides' values were calculated beforehand in the DFT code, with the same PAW files. A threshold shift is the vacuum step of a blank, which is the same stack with a layer of HfO₂, less this stack's.", "check_against_measurements": "This method missed its check: for six elements, differences between mean shifts were 0.32 V off, where 0.25 was allowed and predicting no change gives 0.44. That supports a large change's direction, and not its size. The other quantities are unchecked. No measured shift was compared for B. No measured shift was compared for Ga.", "limits": "There is no silicon channel, gate metal or fixed charge, and the layer was put at the interface by hand. The potentials have no explicit long-range electrostatics. PET-MAD's energies favour large dipoles more than r²SCAN's do, so it probably exaggerates differences between layers. The slab's free faces can set its gap. The melt's height is fixed by an assumed volume for each oxide, which the added thickness mostly repeats.", "note": "This is one small glass. Its step scatters from glass to glass by 0.6 to 1.2 V, depending on the layer, so only the mean of many is a prediction. A state's shares are as the DFT code divides it among the atoms, and another division would give other shares.", "zero_of_the_shifts": "The blank only adds HfO₂ to HfO₂, which should shift nothing, yet its vacuum step lies 0.26 ± 0.05 V from that of the stack with no layer, for an unknown cause. So the zero of these shifts is unsure by about that much, and those from the blank were mostly more negative than the measured ones.", "threshold_shift_of_all_cells_V": {"mean": 0.026, "standard_error": 0.08, "cells": 128, "mean_from_the_stack_with_no_layer": 0.29}, "r2SCAN": {"vacuum_step_hafnia_less_silica_eV": -1.36, "slab_gap_eV": 4.507, "highest_filled_state_shares": {"O": 0.95, "Si": 0.0, "Hf": 0.05, "Ga": 0.0, "B": 0.0}, "lowest_empty_state_shares": {"O": 0.39, "Si": 0.0, "Hf": 0.6, "Ga": 0.0, "B": 0.0}, "threshold_shift_V": -0.545, "largest_force_left_eV_per_angstrom": 0.104, "dopants": {"B": {"effective_coordination_number": 2.95, "oxygen_bond_angstrom": 1.372, "share_of_its_oxygens_on_Si": 0.14, "share_of_its_oxygens_on_Hf": 0.43}, "Ga": {"effective_coordination_number": 4.57, "oxygen_bond_angstrom": 1.912, "share_of_its_oxygens_on_Si": 0.2, "share_of_its_oxygens_on_Hf": 0.8}}, "Si_O_Si_bridges": 45, "oxygens_on_one_Si": 6, "O_O_bonds": 0}, "structure_from_the_learned_potentials": {"cell_angstrom": [10.5, 10.5, 29.0], "elements": "O O O O O Si O Si O O O O Si O Si O Si O Si O O O O Si O Si Si Si O Si O O O Si O Si Si O Si Si O O Si O O Si O Si O O O O O O O Si Si O O O O Si O O O O O O Si O O Si O Hf O O O O Hf Hf O O Hf O O Hf O O Hf O Hf O O O O O Hf O Hf O O O O O O O Hf O O O Hf Hf Hf O O Hf O Hf Hf O O O Hf Hf Hf O O O O O O Hf Hf Hf O O Hf O O O O O O Hf Ga B O B O Ga B O O O O B B O B O O O O O", "tags": "00010111010101100110000000010110111000000010110111001100010111111011110112222121121122112121222212112222122121122112121222111122211211121111121211111111111111111111", "positions_angstrom": [[1.98, 3.914, 8.085], [7.871, 2.614, 8.203], [5.545, 5.747, 6.707], [5.227, 7.178, 10.449], [4.013, 0.08, 6.127], [0.837, 1.725, 11.948], [3.315, 2.91, 10.78], [0.62, 4.883, 11.674], [9.98, 6.447, 5.325], [8.109, 3.295, 12.63], [4.756, 4.007, 8.475], [1.974, 3.359, 16.713], [0.583, 4.335, 8.815], [5.929, 9.655, 10.572], [4.862, 0.404, 10.711], [0.914, 9.46, 9.064], [7.845, 2.907, 6.588], [0.559, 3.284, 11.717], [2.031, 0.034, 9.661], [8.814, 4.104, 6.067], [8.344, 1.584, 5.752], [6.611, 7.559, 8.384], [1.002, 4.284, 5.671], [5.262, 9.753, 6.743], [1.362, 9.98, 6.551], [8.335, 0.04, 6.275], [10.143, 5.045, 6.166], [8.501, 1.741, 12.279], [5.351, 8.254, 6.12], [5.482, 5.891, 11.472], [10.005, 1.253, 12.707], [2.798, 0.661, 8.378], [5.364, 4.124, 15.706], [4.291, 8.867, 16.486], [2.182, 1.539, 12.819], [9.176, 7.733, 5.964], [5.084, 4.227, 6.905], [10.095, 8.07, 7.26], [2.203, 3.553, 6.497], [0.196, 9.522, 7.616], [6.27, 3.27, 6.337], [4.989, 9.603, 8.33], [3.536, 2.271, 12.303], [9.394, 0.018, 7.53], [8.477, 1.669, 10.634], [4.676, 3.246, 9.896], [2.123, 1.965, 6.192], [3.229, 5.06, 13.401], [7.561, 0.684, 13.049], [5.353, 4.406, 10.815], [6.756, 10.362, 6.614], [8.835, 9.25, 5.346], [1.822, 5.385, 12.623], [4.716, 1.156, 12.18], [10.26, 2.956, 8.987], [2.582, 0.539, 6.779], [6.294, 7.138, 6.837], [3.366, 10.179, 10.542], [7.734, 7.048, 6.156], [4.397, 5.98, 12.715], [8.299, 4.254, 10.218], [8.228, 4.707, 11.793], [7.036, 5.804, 12.012], [2.728, 5.173, 14.977], [1.068, 0.964, 10.552], [10.331, 5.324, 7.768], [5.289, 1.715, 9.773], [0.895, 5.226, 10.122], [8.722, 2.836, 9.533], [3.767, 3.519, 13.296], [3.7, 4.014, 6.089], [5.673, 8.458, 9.444], [5.563, 10.172, 19.634], [1.834, 7.43, 22.147], [5.331, 0.747, 23.675], [0.083, 1.06, 21.848], [5.33, 3.554, 23.613], [3.693, 5.283, 17.848], [8.834, 2.18, 22.142], [5.228, 1.135, 18.297], [0.867, 9.687, 14.766], [1.831, 0.747, 23.67], [3.515, 4.0, 19.545], [7.09, 7.392, 18.312], [5.335, 8.807, 23.621], [5.334, 7.431, 22.151], [7.701, 9.824, 17.641], [0.384, 0.174, 18.542], [3.584, 10.096, 23.246], [1.875, 8.189, 20.019], [0.085, 10.098, 23.244], [3.789, 8.106, 17.888], [3.583, 1.062, 21.855], [8.834, 5.995, 23.672], [5.329, 5.994, 23.674], [7.087, 8.839, 21.67], [1.882, 1.538, 17.874], [0.083, 6.314, 21.853], [8.881, 0.953, 18.378], [5.234, 7.668, 20.014], [1.832, 5.994, 23.668], [3.583, 6.314, 21.852], [1.83, 3.554, 23.607], [7.083, 6.315, 21.859], [6.708, 4.93, 17.553], [3.577, 3.584, 21.657], [0.081, 4.843, 23.237], [5.492, 7.77, 16.227], [0.083, 8.834, 21.666], [8.742, 4.938, 19.525], [0.144, 3.985, 19.483], [3.579, 4.844, 23.239], [5.332, 2.18, 22.146], [8.902, 2.414, 19.902], [3.895, 2.64, 17.926], [7.084, 10.097, 23.251], [5.34, 2.442, 20.034], [1.832, 2.179, 22.139], [7.185, 8.956, 19.575], [1.836, 8.805, 23.616], [8.832, 3.556, 23.611], [0.078, 3.585, 21.654], [0.704, 4.692, 15.772], [5.258, 6.478, 18.3], [0.06, 8.951, 19.537], [8.776, 10.189, 19.919], [7.081, 3.588, 21.66], [7.083, 1.065, 21.861], [8.835, 8.806, 23.624], [5.375, 4.991, 19.747], [3.209, 0.34, 18.862], [7.081, 4.845, 23.244], [7.038, 3.688, 19.468], [3.652, 9.091, 19.641], [8.903, 7.63, 20.029], [8.838, 0.748, 23.672], [8.96, 6.523, 18.172], [1.712, 2.513, 19.756], [1.772, 5.012, 19.81], [2.142, 0.565, 16.186], [8.325, 7.134, 16.142], [3.592, 8.838, 21.665], [10.407, 5.063, 17.579], [8.834, 7.433, 22.152], [3.684, 4.081, 16.425], [10.142, 2.059, 16.044], [6.871, 9.642, 14.709], [10.126, 10.239, 14.845], [10.336, 3.019, 15.142], [7.176, 8.656, 16.205], [7.838, 10.18, 13.968], [4.958, 10.303, 16.808], [3.032, 8.975, 15.463], [7.072, 2.084, 18.089], [10.365, 7.836, 17.957], [2.025, 9.931, 15.471], [6.503, 4.68, 16.172], [9.752, 5.742, 14.916], [8.508, 5.984, 15.371], [7.499, 5.047, 15.286], [10.228, 2.321, 17.444], [9.134, 9.686, 14.123], [9.659, 5.431, 12.12], [9.761, 0.754, 15.783]]}, "structure_after_r2SCAN": {"cell_angstrom": [10.5, 10.5, 29.0], "elements": "O O O O O Si O Si O O O O Si O Si O Si O Si O O O O Si O Si Si Si O Si O O O Si O Si Si O Si Si O O Si O O Si O Si O O O O O O O Si Si O O O O Si O O O O O O Si O O Si O Hf O O O O Hf Hf O O Hf O O Hf O O Hf O Hf O O O O O Hf O Hf O O O O O O O Hf O O O Hf Hf Hf O O Hf O Hf Hf O O O Hf Hf Hf O O O O O O Hf Hf Hf O O Hf O O O O O O Hf Ga B O B O Ga B O O O O B B O B O O O O O", "tags": "00010111010101100110000000010110111000000010110111001100010111111011110112222121121122112121222212112222122121122112121222111122211211121111121211111111111111111111", "positions_angstrom": [[1.98, 3.914, 8.085], [7.871, 2.614, 8.203], [5.545, 5.747, 6.707], [5.241, 7.215, 10.412], [4.013, 0.08, 6.127], [0.892, 1.792, 11.934], [3.384, 2.99, 10.813], [0.7, 4.941, 11.642], [9.98, 6.447, 5.325], [8.184, 3.436, 12.615], [4.756, 4.007, 8.475], [2.189, 3.834, 16.768], [0.583, 4.335, 8.815], [5.952, 9.686, 10.559], [4.872, 0.421, 10.716], [0.914, 9.46, 9.064], [7.845, 2.907, 6.588], [0.626, 3.344, 11.663], [2.037, 0.035, 9.664], [8.814, 4.104, 6.067], [8.344, 1.584, 5.752], [6.611, 7.559, 8.384], [1.002, 4.284, 5.671], [5.262, 9.753, 6.743], [1.362, 9.98, 6.551], [8.335, 0.04, 6.275], [10.143, 5.045, 6.166], [8.555, 1.88, 12.282], [5.351, 8.254, 6.12], [5.578, 5.937, 11.401], [10.051, 1.373, 12.709], [2.798, 0.661, 8.378], [5.603, 4.521, 15.627], [4.454, 9.248, 16.429], [2.226, 1.622, 12.822], [9.176, 7.733, 5.964], [5.084, 4.227, 6.905], [10.095, 8.07, 7.26], [2.203, 3.553, 6.497], [0.196, 9.522, 7.616], [6.27, 3.27, 6.337], [4.989, 9.603, 8.33], [3.596, 2.333, 12.326], [9.394, 0.018, 7.53], [8.471, 1.746, 10.651], [4.735, 3.274, 9.906], [2.123, 1.965, 6.192], [3.35, 5.15, 13.336], [7.605, 0.872, 13.089], [5.478, 4.427, 10.787], [6.756, 10.362, 6.614], [8.835, 9.25, 5.346], [1.912, 5.418, 12.596], [4.742, 1.184, 12.182], [10.26, 2.956, 8.987], [2.582, 0.539, 6.779], [6.294, 7.138, 6.837], [3.379, 10.191, 10.542], [7.734, 7.048, 6.156], [4.503, 6.039, 12.631], [8.366, 4.329, 10.179], [8.318, 4.82, 11.744], [7.132, 5.922, 11.928], [2.955, 5.459, 14.902], [1.098, 0.989, 10.558], [10.331, 5.324, 7.768], [5.304, 1.729, 9.775], [0.951, 5.265, 10.083], [8.724, 2.881, 9.524], [3.839, 3.588, 13.318], [3.7, 4.014, 6.089], [5.694, 8.489, 9.431], [5.81, 10.65, 19.574], [2.082, 7.941, 22.062], [5.58, 1.258, 23.589], [0.332, 1.571, 21.763], [5.579, 4.065, 23.527], [3.952, 5.725, 17.756], [9.083, 2.691, 22.057], [5.501, 1.563, 18.196], [0.949, 10.074, 14.885], [2.08, 1.258, 23.584], [3.768, 4.449, 19.459], [7.318, 7.909, 18.153], [5.583, 9.318, 23.536], [5.583, 7.942, 22.066], [7.876, 10.317, 17.559], [0.625, 0.652, 18.468], [3.833, 10.606, 23.161], [2.112, 8.683, 19.95], [0.334, 10.608, 23.159], [3.953, 8.532, 17.849], [3.831, 1.572, 21.769], [9.082, 6.506, 23.587], [5.577, 6.504, 23.589], [7.336, 9.35, 21.584], [2.128, 1.983, 17.828], [0.332, 6.824, 21.767], [9.103, 1.415, 18.275], [5.498, 8.147, 19.922], [2.08, 6.504, 23.582], [3.831, 6.825, 21.767], [2.078, 4.065, 23.522], [7.331, 6.826, 21.774], [6.95, 5.389, 17.449], [3.825, 4.094, 21.572], [0.329, 5.354, 23.152], [5.607, 8.086, 16.195], [0.331, 9.345, 21.581], [8.985, 5.412, 19.428], [0.394, 4.441, 19.377], [3.828, 5.355, 23.153], [5.58, 2.69, 22.06], [9.134, 2.892, 19.821], [4.171, 3.07, 17.819], [7.333, 10.608, 23.165], [5.58, 2.911, 19.935], [2.08, 2.69, 22.053], [7.424, 9.435, 19.491], [2.085, 9.316, 23.531], [9.08, 4.066, 23.526], [0.327, 4.096, 21.568], [0.958, 5.129, 15.723], [5.478, 6.941, 18.213], [0.299, 9.433, 19.451], [9.012, 10.669, 19.823], [7.33, 4.099, 21.574], [7.332, 1.576, 21.776], [9.083, 9.317, 23.539], [5.629, 5.46, 19.663], [3.466, 0.815, 18.802], [7.33, 5.356, 23.158], [7.288, 4.159, 19.377], [3.903, 9.564, 19.564], [9.125, 8.107, 19.933], [9.086, 1.259, 23.586], [9.211, 6.99, 18.079], [1.975, 2.975, 19.697], [2.029, 5.461, 19.706], [2.338, 1.034, 16.112], [8.557, 7.503, 16.058], [3.84, 9.348, 21.579], [10.665, 5.565, 17.511], [9.083, 7.944, 22.067], [3.942, 4.468, 16.383], [10.371, 2.535, 16.04], [6.898, 9.817, 14.701], [10.217, 10.645, 14.988], [10.634, 3.425, 15.087], [7.33, 8.961, 16.245], [7.883, 10.429, 14.056], [5.15, 10.668, 16.765], [3.161, 9.388, 15.45], [7.314, 2.556, 17.999], [10.58, 8.343, 17.858], [2.161, 10.355, 15.482], [6.741, 5.092, 16.077], [10.006, 6.134, 14.832], [8.753, 6.36, 15.282], [7.747, 5.424, 15.184], [10.452, 2.846, 17.424], [9.185, 10.046, 14.373], [9.751, 5.522, 12.078], [9.904, 1.238, 15.854]]}, "run_times": ["melt and quench of 2 cells with the learned potential PET-MAD, 64 runs (164 atoms): 2,203 to 5,410 s each on 4 vCPUs (AMD EPYC, Intel Xeon).", "r²SCAN relaxation, 128 runs (164 atoms): 99 to 746 s each on 16 vCPUs (AMD EPYC, Intel Xeon).", "HSE06 single point, 4 runs (164 atoms): 382 to 985 s each on 16 vCPUs (AMD EPYC, Intel Xeon)."]}